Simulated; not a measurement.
{"formula": "Cu2InGaSe4", "space_group": "I-42m", "property": "quasiparticle band gap", "method": {"name": "G₀W₀ from HSE06 with the DFT code's correction for the incomplete basis, without phonons or spin–orbit coupling, but for the values that name the coupling", "program": "The DFT code, with the basis correction from", "known_error": "In our tests on 40 compounds of Cu, G₀W₀ from HSE06 with the basis correction and the self-energy's diagonal alone missed 27 measured band gaps by 0.2 eV on average (by 5% in the median) and by 0.9 at worst, and was too wide in 20 and too narrow in 7. It lay from 0.15 eV above to 0.96 eV above the 13 measured optical gaps, which excitons can lower, and differed from them by 14% in the median. Spin–orbit coupling was included in 1 of those tests."}, "notes": ["For the gap with spin–orbit coupling, each band edge is moved as the coupling moves it in r²SCAN."], "structure": {"cell": {"a": 5.708, "c": 11.356}, "sites": [["Cu", "4d", 0, 0.5, 0.25], ["In", "2a", 0, 0, 0], ["Ga", "2b", 0, 0, 0.5], ["Se", "8i", 0.2359, 0.2359, 0.3658]], "relaxed_in": "r²SCAN", "starting_structure": "a calculated one from the Alexandria database"}, "values": {"band_gap_eV": 1.13, "gap_type": "direct", "valence_top_at": "Γ", "conduction_bottom_at": "Γ", "least_direct_gap_eV": 1.13, "numerical_error_eV": 0.25, "quasiparticle_weight_at_valence_top": 0.74, "quasiparticle_weight_at_conduction_bottom": 0.79, "gap_between_the_same_states_in_HSE06_eV": 0.83, "gap_between_the_same_states_with_bare_exchange_eV": 7.4, "band_gap_with_spin_orbit_eV": 1.09, "least_direct_gap_with_spin_orbit_eV": 1.09}, "ground_state": {"method": "r²SCAN", "program": "dft", "energy_above_hull_meV_per_atom": 5, "band_gap_eV": 0.11, "magnetic_order": "none"}, "notes_on_the_results": {"notes": ["On 75 k-points, with the screening and the empty bands cut off at 100 eV, G₀W₀'s gap is an unconverged 0.76 eV between the final edge states. Extrapolating the mesh, from 32 and 75 points, changes that by +0.06 eV. The DFT code's own correction for the incomplete basis, taken from two further runs on that finer mesh, one without it and one with it and with the program's own choice of bands and screening cutoff, changes it by +0.32 eV. The numerical error is about ±0.25 eV, mostly from the basis. The basis's share of that error isn't measured for this crystal, but is taken as 40% of the correction, and at least 0.25 eV.", "The compact d levels of Cu converge very slowly with the basis in GW, so where they form a band edge, the gap rests on the DFT code's correction for that basis, and may be off by a few tenths of an eV.", "With the coupling, r²SCAN's least direct gap is 0.08 eV. Its bands are taken not to be inverted, since the states on the gap's two sides don't exchange their weights on the elements.", "As is usual, this G₀W₀ takes only the self-energy's diagonal, and linearises the quasiparticle equation. The weights Z are from the runs without the basis correction.", "The DFT code gives the quasiparticle levels and their correction for the basis, and our own scripts extrapolate them in k-points and interpolate them onto a denser mesh of k-points."]}, "run_times": {"this_property": ["G₀W₀@HSE06 quasiparticle energies with their ground state (8 atoms, 32 k-points, 484 bands, 100 eV screening cutoff): 1.9 min on 4 vCPUs (AMD EPYC).", "G₀W₀@HSE06 quasiparticle energies with their ground state (8 atoms, 75 k-points, 484 bands, 100 eV screening cutoff): 63 s on 16 vCPUs (AMD EPYC).", "r²SCAN single point with band energies, 3 runs (8 atoms): from 10 s (75 k-points, bands at 8 k-points) to 12 s (147 k-points, bands at 11 k-points) on 4 vCPUs, summing to 33 s.", "G₀W₀@HSE06 quasiparticle energies without the basis correction, with their ground state (8 atoms, 75 k-points, 484 bands, 100 eV screening cutoff): 2.6 min on 4 vCPUs (Intel Xeon).", "G₀W₀@HSE06 quasiparticle energies with the basis correction, with their ground state (8 atoms, 75 k-points, 317 bands, 100 eV screening cutoff): 2.7 min on 4 vCPUs (Intel Xeon).", "r²SCAN+SOC single point with band energies (8 atoms, 75 k-points, with a search for the band edges over many further k-points): 29 s on 16 vCPUs (AMD EPYC).", "r²SCAN+SOC single point with band energies (8 atoms, 75 k-points, bands at 8 k-points): 30 s on 4 vCPUs (Intel Xeon).", "Together these used 58 vCPU-minutes."]}}